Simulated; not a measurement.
{"formula": "CoAl2Si2", "space_group": "C2/m", "property": "phonon spectrum", "method": {"name": "harmonic phonons by finite displacements in r²SCAN", "program": "The DFT code for the forces and phonopy 4.13 for the interpolation, with our own scripts for the force constants and sums", "known_error": "In our tests on crystals that r²SCAN makes metals without moments, the entropy at 298 K was typically 2% from the measured one and at worst 13% too low (13 crystals), the highest optical frequency at Γ, without any longitudinal shift, typically 4% and at worst 14% (14), and the zone's boundary wasn't tested."}, "notes": ["The force constants are from frozen waves at 14 distinct wavevectors, on a superlattice that is at least 14 Å across. The softest waves were calculated again with more k-points.", "The electrons are smeared by 0.15 eV, which weakens any anomaly that comes from the Fermi surface.", "The sums over the modes are given whether or not the crystal survives to each temperature, and leave out anharmonicity, thermal expansion and the electrons' part.", "The k-points can move a metal's low modes far: in our tests a denser mesh raised one by half in one metal, and made a large imaginary one real in another.", "An instability that the Fermi surface causes between the calculated wavevectors could be missed, as could a weak one to a uniform strain.", "The Debye temperature is that of a Debye spectrum with the same mean frequency, and can lie far from the usual one, which rests on the sound waves.", "The dispersion's lines are in the reciprocal axes of the conventional cell, and run from Γ up to the wave that doubles the primitive cell. A point with * is interpolated, which is least sure for the lowest branches, and can make a real mode imaginary.", "Wavevectors q are in the reciprocal axes of the conventional cell.", "The remaining notes are on the crystal's structure and ground state.", "r²SCAN puts the magnetic metals Cr, Fe and Co too low in energy beside many of their compounds, so one that has been made can seem unstable, most of all where that element is among its competing phases."], "structure": {"cell": {"a": 8.423, "b": 3.675, "c": 9.063, "beta": 96.22}, "sites": [["Co", "4i", 0.1916, 0, 0.3148], ["Al", "4i", 0.0963, 0, 0.6924], ["Al", "4i", 0.4111, 0, 0.8432], ["Si", "4i", 0.2944, 0, 0.0931], ["Si", "4i", 0.3617, 0, 0.5362]], "relaxed_in": "r²SCAN", "starting_structure": "a calculated one from the Alexandria database"}, "values": {"has_imaginary_modes": false, "highest_frequency_cm-1": 439, "optical_frequencies_at_gamma_cm-1": [116, 132, 170, 185, 189, 193, 219, 230, 239, 243, 252, 272, 274, 284, 284, 313, 317, 324, 324, 335, 340, 349, 363, 374, 409, 431, 439], "frequencies_at_zone_boundary_cm-1": {"q = (0, 0, 1/2)": [41, 58, 90, 90, 127, 139, 158, 201, 204, 221, 230, 232, 237, 240, 260, 290, 295, 306, 308, 313, 319, 328, 340, 342, 346, 356, 379, 408, 431, 434], "q = (1, 0, 0)": [118, 120, 138, 145, 160, 171, 184, 194, 197, 205, 209, 232, 238, 247, 256, 268, 281, 302, 313, 321, 327, 335, 337, 339, 351, 354, 360, 380, 411, 421], "q = (1, 0, 1/2)": [128, 133, 144, 149, 165, 173, 174, 177, 204, 205, 214, 236, 238, 243, 243, 282, 296, 298, 299, 312, 325, 332, 336, 342, 345, 355, 368, 386, 406, 424], "q = (1/2, 1/2, 0)": [139, 148, 156, 166, 172, 181, 186, 198, 204, 217, 223, 244, 246, 251, 257, 268, 278, 285, 307, 311, 321, 329, 336, 352, 359, 369, 374, 394, 422, 433], "q = (1/2, 1/2, 1/2)": [144, 149, 162, 162, 170, 176, 192, 196, 201, 220, 226, 237, 242, 252, 259, 266, 282, 294, 306, 306, 328, 331, 343, 344, 361, 370, 377, 390, 422, 436]}, "dispersion_cm-1": {"(ζ, 0, 0)": {"ζ = 0": [0, 0, 0, 116, 132, 170, 185, 189, 193, 219, 230, 239, 243, 252, 272, 274, 283, 284, 313, 317, 324, 324, 335, 340, 349, 363, 374, 409, 431, 439], "ζ = 1/2": [66, 76, 126, 129, 147, 159, 170, 188, 197, 216, 223, 227, 251, 251, 261, 276, 277, 282, 308, 316, 327, 329, 332, 348, 350, 366, 376, 399, 420, 428], "ζ = 1": [118, 120, 138, 145, 160, 171, 184, 194, 197, 205, 209, 232, 238, 247, 256, 268, 281, 302, 313, 321, 327, 335, 337, 339, 351, 354, 360, 380, 411, 421]}, "(0, ζ, 0)": {"ζ = 0": [0, 0, 0, 116, 132, 170, 185, 189, 193, 219, 230, 239, 243, 252, 272, 274, 283, 284, 313, 317, 324, 324, 335, 340, 349, 363, 374, 409, 431, 439], "ζ = 1/2": [136, 154, 161, 167, 170, 185, 189, 193, 201, 218, 226, 241, 249, 253, 257, 269, 282, 287, 289, 308, 326, 329, 344, 359, 362, 369, 380, 391, 423, 427], "ζ = 1": [118, 120, 138, 145, 160, 171, 184, 194, 197, 205, 209, 232, 238, 247, 256, 268, 281, 302, 313, 321, 327, 335, 337, 339, 351, 354, 360, 380, 411, 421]}, "(0, 0, ζ)": {"ζ = 0": [0, 0, 0, 116, 132, 170, 185, 189, 193, 219, 230, 239, 243, 252, 272, 274, 283, 284, 313, 317, 324, 324, 335, 340, 349, 363, 374, 409, 431, 439], "ζ = 1/4*": [33, 35, 69, 106, 108, 168, 177, 190, 196, 222, 232, 233, 242, 243, 265, 283, 290, 293, 313, 318, 318, 326, 338, 340, 348, 359, 377, 408, 430, 437], "ζ = 1/2": [41, 58, 90, 90, 127, 139, 158, 201, 204, 221, 230, 232, 237, 240, 260, 290, 295, 306, 308, 313, 319, 328, 340, 342, 346, 356, 379, 408, 431, 434]}}, "density_of_states": {"bin_width_cm-1": 25, "percent_of_modes": [0, 0, 1, 1, 3, 6, 7, 8, 8, 11, 8, 8, 8, 10, 10, 4, 4, 3]}, "mean_frequency_cm-1": 266, "mean_frequency_by_element_cm-1": {"Co": 232, "Al": 256, "Si": 293}, "debye_temperature_of_the_mean_frequency_K": 511, "widest_gap_cm-1": 0, "zero_point_energy_meV_per_atom": 49.5, "vibrational_free_energy_meV_per_atom": {"50 K": 49, "100 K": 48, "200 K": 39, "298 K": 20, "600 K": -77, "1000 K": -264}, "vibrational_entropy_J_per_K_mol_atoms": {"50 K": 0.7, "100 K": 4.4, "200 K": 14.2, "298 K": 22.2, "600 K": 38.3, "1000 K": 50.7}, "isochoric_heat_capacity_J_per_K_mol_atoms": {"50 K": 2.2, "100 K": 9.3, "200 K": 18.3, "298 K": 21.6, "600 K": 24.0, "1000 K": 24.6}, "isochoric_specific_heat_at_298_K_J_per_g_K": 0.637, "mean_on_site_force_constant_N_per_m": {"Co": 209, "Al": 116, "Si": 156}, "rms_displacement_along_one_axis_at_298_K_Å": {"Co": 0.066, "Al": 0.084, "Si": 0.075}, "rms_displacement_along_one_axis_at_0_K_Å": {"Co": 0.038, "Al": 0.053, "Si": 0.049}, "rms_displacement_by_axis_at_298_K_Å": {"Co": {"a": 0.066, "b": 0.066, "c": 0.064}, "Al": {"a": 0.074, "b": 0.083, "c": 0.094}, "Si": {"a": 0.077, "b": 0.077, "c": 0.068}}}, "ground_state": {"method": "r²SCAN", "program": "dft", "energy_above_hull_meV_per_atom": 75, "magnetic_order": "none"}, "notes_on_the_results": {"notes": ["The zone's boundary is listed only where a wave doubles the cell. The softest mode there has 39% of its kinetic energy on Co, 32% on Si and 29% on Al, and moves the atoms mostly along a.", "The spectrum has no gap wider than 6 cm⁻¹."]}, "run_times": {"this_property": ["r²SCAN single point, 190 runs: from 11 s (10 atoms, 768 k-points) to 3.3 min (40 atoms, 192 k-points) on 16 vCPUs, summing to 4.3 h.", "phonopy, phonon spectrum and thermal properties from given force constants (10 atoms): 2 s on 4 vCPUs (AMD EPYC).", "phonopy, phonon density of states from given force constants (10 atoms): 2 s on 4 vCPUs (AMD EPYC).", "phonopy, phonon dispersion from given force constants (10 atoms): 2 s on 4 vCPUs (AMD EPYC).", "Together these used 69 vCPU-hours."]}}